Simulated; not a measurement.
{"formula": "CdCr2Se4", "space_group": "Fd-3m", "property": "relaxed structure and ground state", "method": {"name": "vdW-DF-cx", "program": "VASP 6.6.1", "in_general": "The crystal is relaxed with density functional theory in VASP, a plane-wave PAW code, using vdW-DF-cx, a nonlocal van der Waals functional, with spin. DFT starts from a learned potential's guess (PET-MAD or PET-OMat) where that lies near the starting structure, and from the starting structure too where the guess goes far. A few collinear magnetic orders are tried wherever a moment survives, and the relaxation keeps the starting symmetry unless such an order lowers it. All this is at 0 K, for perfectly ordered crystals, without zero-point energy, spin–orbit coupling or a Hubbard U. VASP gives the energies, forces and stresses, and our own optimiser moves the atoms and the cell, with the stress corrected for the finite cutoff.", "caveats": ["This functional's exchange is a GGA's, which makes a magnetic insulator's gap far too narrow, or closes it. In our test rev-vdW-DF2 gave NiCl₂ 1.0 eV, where HSE06 gave 4.2."]}, "notes": ["This functional's exchange is a GGA's, which makes a magnetic insulator's gap far too narrow, or closes it. In our test rev-vdW-DF2 gave NiCl₂ 1.0 eV, where HSE06 gave 4.2."], "structure": {"origin_choice": 2, "cell": {"a": 10.73}, "sites": [["Cd", "8a", 0.125, 0.125, 0.125], ["Cr", "16d", 0.5, 0.5, 0.5], ["Se", "32e", 0.2651, 0.2651, 0.2651]], "relaxed_in": "vdW-DF-cx", "starting_structure": "a measured one from the Crystallography Open Database", "before_relaxation": {"space_group": "Fd-3m", "origin_choice": 2, "cell": {"a": 10.74}, "sites": [["Cd", "8a", 0.125, 0.125, 0.125], ["Cr", "16d", 0.5, 0.5, 0.5], ["Se", "32e", 0.2644, 0.2644, 0.2644]]}}, "values": {"volume_Å3_per_atom": 22.06, "density_g_per_cm3": 5.72, "formation_energy_eV_per_atom": -0.511, "band_gap_eV": 0.27, "least_direct_gap_eV": 0.35, "magnetic_order": "ferromagnetic", "net_spin_moment_μB_per_formula_unit": 6.0, "largest_atomic_spin_moment_μB": 2.85}, "measured": ["Measured at an unlisted temperature: a = 10.740 Å (Raccah et al., Journal of Applied Physics, 1966; COD 9012053). The relaxed volume is 0.3% smaller. In the measured cell, the relaxed fractional coordinates put every atom within 0.02 Å of its measured place."], "notes_on_the_results": {"notes": ["Relaxed CdCr₂Se₄: space group Fd-3m, 14 atoms in the primitive cell, 22.06 Å³ per atom, 5.72 g/cm³", "Neighbours: Cd has 4 Se at 2.60 Å [CdSe₄ tetrahedron]. Cr has 6 Se at 2.53 Å [CrSe₆ octahedron, angles 82 to 98°]. Se has 3 Cr at 2.53 Å and 1 Cd at 2.60 Å. The shortest Cr–Cr distance is 3.79 Å.", "Formation energy: −0.511 eV per atom, from hcp Cd (space group P6_3/mmc), antiferromagnetic bcc Cr (space group Im-3m) and trigonal Se (space group P3_121).", "Magnetism: ferromagnetic, with a net moment of 6.00 μB per formula unit (μ₀M = 0.453 T). The moments within atomic spheres, whose radii are about 0.4 of each atom's shortest bond and so grow with it, are Cr 2.85, Se −0.08 μB.", "This is the lowest state found from six collinear starts. On the structure relaxed from parallel spins, rougher runs with fewer k-points give the states these energies in meV per Cr, by the share of Cr–Cr pairs that are opposed: parallel, 0; 1/4 at 3.79 Å and half at 6.57 Å, +16.0; 1/3 at 3.79 Å and 2/3 at 6.57 Å, +19.6; 2/3 at 3.79 Å and 1/3 at 6.57 Å, +52. With each relaxed and with the full k-points, the best other state lies 15.3 meV per Cr higher. The gap depends on that small lead: on the k-points of the final runs in vdW-DF-cx, the opposed order at +15.3 meV per Cr has a gap about 0.5 eV wider than this one's. The list leaves out further states, from +66 up.", "Band gap (vdW-DF-cx): 0.27 eV, from the top of the valence bands at a point near k = (0.35, 0.35, 0) in the majority spin to the bottom of the conduction bands at Γ in the other. At their nearest, the two edges' k-points lie 0.29 Å⁻¹ apart. The least direct gap within one spin is 0.35 eV, at Γ. Here k is in the reciprocal axes of the conventional cell."]}, "run_times": {"this_calculation": ["VASP, vdW-DF-cx single point, 6 runs (14 atoms): from 25 s (3×3×3 k-mesh, light settings) to 2.2 min (4×4×4 k-mesh, spin-polarised, light settings) on 16 vCPUs, summing to 7.8 min.", "VASP, vdW-DF-cx single point, 4 runs (28 atoms, 32 k-points, spin-polarised): from 3.1 min (light settings) to 6.2 min on 32 vCPUs, summing to 19 min.", "The learned potential PET-OMat, finite-difference Hessian to precondition DFT's relaxation, 2 runs: 10 s (14 atoms) and 11 s (28 atoms) on 4 vCPUs (AMD EPYC).", "VASP, vdW-DF-cx relaxation (14 atoms, 3×3×3 k-mesh, spin-polarised, 3 steps): 2.6 min on 16 vCPUs (AMD EPYC).", "VASP, vdW-DF-cx relaxation (28 atoms, 25 k-points, spin-polarised, 4 steps): 10 min on 32 vCPUs (Intel Xeon).", "VASP, vdW-DF-cx single point with band energies (14 atoms, 4×4×4 k-mesh, bands at 55 k-points, spin-polarised): 10 min on 16 vCPUs (AMD EPYC).", "Together these used 21 vCPU-hours."]}}